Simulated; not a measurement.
{"title": "Infrared bands before and after a step. First ligand exchange, on hydroxylated α-Al₂O₃(1-102), with 4.1 terminal OH and 4.1 bridging OH per nm²: SiMe₃(NMe₂) binds at O–H and loses NMe₂ as HNMe₂", "sort": "first ligand exchange", "process": "Steps of this sort occur in an inhibitor's adsorption for area-selective deposition. These molecules and this surface are one of many combinations that were calculated for comparison, and need not be a working process.", "equation": "O–H* + SiMe₃(NMe₂) → O–SiMe₃* + HNMe₂", "notation": "A star marks what is bound to the surface. Me is methyl and NMe₂ is dimethylamido.", "surface": "hydroxylated α-Al₂O₃(1-102), with 4.1 terminal OH and 4.1 bridging OH per nm²", "molecules": ["SiMe₃(NMe₂), (dimethylamino)trimethylsilane (DMATMS)", "HNMe₂, dimethylamine"], "series": [{"series": "on several surfaces: SiMe₃(NMe₂) binds at X–H and loses NMe₂ as HNMe₂", "what_changes": "the surface", "here": "hydroxylated α-Al₂O₃(1-102), with 4.1 terminal OH and 4.1 bridging OH per nm²"}], "method": {"structures": "The slab was cut from the bulk crystal, with 3 layers of five planes, of which the lowest is held. Water was split on it, at places that were sought with the learned potential PET-MAD and ranked in r²SCAN+rVV10. Its back has the same ending, which is held too. The cell has r²SCAN+rVV10's own lattice constants. A learned potential (or in a few steps a rule) proposed the step's product, and r²SCAN+rVV10 in our DFT code relaxed it and the surface before the step. Lower forms may exist. The periodic cell is 10.80 by 11.29 Å at 87°, with about 10 Å of vacuum along z. For this record each method relaxed all but the 65 held atoms again, in that same cell, by our quasi-Newton optimiser on VASP's forces, to 0.015 eV/Å unless a doubt says otherwise.", "dft": "Plane-wave PAW DFT in VASP 6.6.1, with a cutoff of 520 eV, the Γ point alone, Gaussian smearing of 0.01 eV, a dipole correction, and no spin unless a note says so. A value is r²SCAN+rVV10's unless it names another method.", "vibrations": "Each method's force constants are from central differences of its forces, at ±0.03 Å, or ±0.015 Å for an H on C, N, O, F or another H. Only the atoms whose positions are listed move: the added and the reacting groups, some other groups whose bond to H the step stretches, shortens or turns, and some of the atoms that hold them. The others are held in place, and atoms that a translation of the slab relates share their constants.", "bands": "A band gathers nearby modes with one assignment, and gives their summed intensity and their mean wavenumber, weighted by the intensities of r²SCAN+rVV10's modes. Another method's modes, and those with every moving H replaced by D, are matched by overlap, and left out where that is poor. Modes under 300 cm⁻¹ aren't given, nor the slab's own, nor most that are dark because like groups move out of phase. A band's coupling is the kinetic energy that the held neighbours would have as free masses, as a share of its own. It's stated from 4%, where the band is less sure, and the band is left out from 8%, or from 30% for a ligand's own motion. Some that are given still lie among the slab's own phonons, and would mix with them.", "assignments": "Our code makes the assignments, by each bond's share of the potential energy and the bends' kinetic energies. Shares are rough for bends, and for bonds in a ring or a bridge, so a name with a share under half is unsure too. “On” lists a group's bonded neighbours, and a dash says nothing of a bond's order. Symmetric and antisymmetric compare a bridge's bonds to like atoms, and otherwise the like bonds of the atom that is named first. A skeletal bend changes the directions of the named atom's bonds to heavy atoms. Its share is scaled down above 1100 cm⁻¹, where such motion is mostly recoil. A group is called hydrogen-bonded if its H points towards a C, N, O or F within 2.2 Å, and weakly so within 2.6 Å. Those limits are 2.3 and 2.9 Å for a heavier chalcogen or halogen, and 1.8 and 2.05 Å for a hydride. A force constant is the Cartesian one between the bond's two atoms, along the bond, and not a valence one.", "intensities": "An intensity is the usual double-harmonic one, per mole of cells, for only the named directions of the field. The normal one is from the slope of the whole cell's dipole, so it includes the slab's screening, and is that for a field in the vacuum. That slope is found from the forces in fields of ±0.1 V/Å in PBEsol, and otherwise from the displacements. The in-plane one sums both directions, from PBEsol's Born charges by perturbation theory, with no dipole correction. These are rough on so few k-points, and what their sum misses zero by is taken off the slab's own heavy atoms. ", "anharmonicity": "“With anharmonicity” is an estimate for stretches of H, which takes each bond as a Morse oscillator whose exponent is from DFT's forces at ±0.06 Å, with one exponent for all of a carbon's H. It's rough for hydrogen-bonded groups."}, "known_errors": ["Against 27 measured bands of groups on oxides and nitrides, mostly as powders or films, r²SCAN+rVV10's wavenumbers (with anharmonicity for stretches of H, and otherwise harmonic) are a median 1.5% off, or 27 cm⁻¹, with 11 too high. 25 are within 6%, and the worst is 9% off. Of 24 differences of 20 cm⁻¹ or more between like bands, 19 have the right sign, and their median error is 60%. 2 more measured bands couldn't be matched with a calculated one. 1 hadn't finished, and couldn't turn the verdict. That missed our marks, which were a median of 2.5%, nine in ten within 6%, four signs in five, and differences to 50%.", "Intensities weren't checked on surfaces. In 21 measured bands of 8 small gases, r²SCAN+rVV10's are a median 18% off, and lie between 0.7 and 1.6 times the measured ones, which are themselves unsure by 10 to 20%.", "On 10 structures, letting one more shell of atoms move moved the bands above 1200 cm⁻¹ by a median of under 0.1% (at most 0.9%), and moved or split the lower ones by a median 0.7% (at most 7.4%). The former's intensities of over 10 km/mol changed by a median of under 1% (at most 87%).", "On 10 structures, a cutoff of 800 eV with finer grids (or on a metal a finer k-mesh and semicore shells) moved the bands above 1200 cm⁻¹ by a median 0.4% (at most 0.9%), and moved or split the lower ones by a median 0.2% (at most 2.1%). The former's intensities of over 10 km/mol changed by a median 3% (at most 25%).", "Wavenumbers are unscaled, and are for this one structure at rest, with its periodic images moving in phase. Overtones, Fermi resonances, line widths, temperature, other conformers and sites, and coupling to groups that are held are all left out."], "before_the_step": {"moving_atoms": "AlH₄O₄", "modes_given": "12 of 27", "bands": [{"assignment": "O–H stretch of OH on Al", "at": "O172", "modes": 1, "harmonic_per_cm": {"r²SCAN+rVV10": 3855, "rev-vdW-DF2": 3730, "PBEsol": 3757}, "with_anharmonicity_per_cm": 3669, "harmonic_with_D_per_cm": 2807, "bond_Å": {"r²SCAN+rVV10": 0.958, "rev-vdW-DF2": 0.969, "PBEsol": 0.968}, "force_constant_eV_per_Å2": 51.0}, {"assignment": "O–H stretch of hydrogen-bonded OH on three Al", "at": "O161 O162 O165", "modes": 3, "harmonic_per_cm": {"r²SCAN+rVV10": 2858, "rev-vdW-DF2": 2674, "PBEsol": 2380}, "range_per_cm": [2857, 2866], "with_anharmonicity_per_cm": 2521, "harmonic_with_D_per_cm": 2089, "bond_Å": {"r²SCAN+rVV10": 1.013, "rev-vdW-DF2": 1.03, "PBEsol": 1.053}, "force_constant_eV_per_Å2": 28.9, "hydrogen_bond": "1.65 Å from H to O"}, {"assignment": "bend of OH on three Al", "at": "O161 O162 O165", "modes": 3, "harmonic_per_cm": {"r²SCAN+rVV10": 1229, "rev-vdW-DF2": 1230, "PBEsol": 1266}, "range_per_cm": [1225, 1251], "harmonic_with_D_per_cm": 905}, {"assignment": "bend of OH on three Al", "at": "O161 O162 O165", "modes": 3, "harmonic_per_cm": {"r²SCAN+rVV10": 1107, "rev-vdW-DF2": 1085, "PBEsol": 1146}, "range_per_cm": [1106, 1110], "harmonic_with_D_per_cm": 798}, {"assignment": "bend of OH on Al", "at": "O172", "modes": 1, "harmonic_per_cm": {"r²SCAN+rVV10": 755, "rev-vdW-DF2": 743, "PBEsol": 746}, "harmonic_with_D_per_cm": 588}, {"assignment": "Al–O stretch of OH on Al", "at": "O172", "modes": 1, "harmonic_per_cm": {"r²SCAN+rVV10": 675, "rev-vdW-DF2": 647, "PBEsol": 639}, "harmonic_with_D_per_cm": 672, "bond_Å": {"r²SCAN+rVV10": 1.789, "rev-vdW-DF2": 1.806, "PBEsol": 1.81}, "force_constant_eV_per_Å2": 13.5}], "strongest_left_out_for_their_coupling": ["antisymmetric Al–O stretch of OH on three Al", "skeletal bend at Al on six O", "torsion of OH on Al", "Al–O stretch of OH on three Al", "symmetric Al–O stretch of OH on three Al"]}, "after_the_step": {"moving_atoms": "AlSiC₃H₁₂O₄", "modes_given": "37 of 63", "bands": [{"assignment": "antisymmetric C–H stretch of CH₃ on Si", "at": "C182 C186 C190", "modes": 6, "harmonic_per_cm": {"r²SCAN+rVV10": 3076, "rev-vdW-DF2": 2996, "PBEsol": 3016}, "range_per_cm": [3051, 3093], "by_field_per_cm": {"normal": 3082, "in_plane": 3074}, "with_anharmonicity_per_cm": 2948, "harmonic_with_D_per_cm": 2274, "normal_intensity_km_per_mol": {"r²SCAN+rVV10": 24, "rev-vdW-DF2": 23, "PBEsol": 12}, "in_plane_intensity_km_per_mol": {"PBEsol": 51}, "bond_Å": {"r²SCAN+rVV10": 1.096, "rev-vdW-DF2": 1.104, "PBEsol": 1.105}, "force_constant_eV_per_Å2": 29.7}, {"assignment": "O–H stretch of hydrogen-bonded OH on three Al", "at": "O162", "modes": 1, "harmonic_per_cm": {"r²SCAN+rVV10": 2993, "rev-vdW-DF2": 2752, "PBEsol": 2564}, "with_anharmonicity_per_cm": 2686, "harmonic_with_D_per_cm": 2185, "bond_Å": {"r²SCAN+rVV10": 1.005, "rev-vdW-DF2": 1.025, "PBEsol": 1.04}, "force_constant_eV_per_Å2": 31.2, "hydrogen_bond": "1.69 Å from H to O"}, {"assignment": "symmetric C–H stretch of CH₃ on Si", "at": "C182 C186 C190", "modes": 3, "harmonic_per_cm": {"r²SCAN+rVV10": 2975, "rev-vdW-DF2": 2910, "PBEsol": 2907}, "range_per_cm": [2968, 3002], "with_anharmonicity_per_cm": 2843, "harmonic_with_D_per_cm": 2140, "normal_intensity_km_per_mol": {"r²SCAN+rVV10": 8.0, "rev-vdW-DF2": 1.6, "PBEsol": 2.4}, "in_plane_intensity_km_per_mol": {"PBEsol": 33}, "bond_Å": {"r²SCAN+rVV10": 1.096, "rev-vdW-DF2": 1.104, "PBEsol": 1.106}, "force_constant_eV_per_Å2": 29.5}, {"assignment": "O–H stretch of hydrogen-bonded OH on three Al", "at": "O161", "modes": 1, "harmonic_per_cm": {"r²SCAN+rVV10": 2925, "rev-vdW-DF2": 2720, "PBEsol": 2455}, "with_anharmonicity_per_cm": 2608, "harmonic_with_D_per_cm": 2140, "bond_Å": {"r²SCAN+rVV10": 1.009, "rev-vdW-DF2": 1.027, "PBEsol": 1.048}, "force_constant_eV_per_Å2": 30.2, "hydrogen_bond": "1.68 Å from H to O"}, {"assignment": "O–H stretch of hydrogen-bonded OH on three Al", "at": "O165", "modes": 1, "harmonic_per_cm": {"r²SCAN+rVV10": 2812, "rev-vdW-DF2": 2643, "PBEsol": 2294}, "with_anharmonicity_per_cm": 2464, "harmonic_with_D_per_cm": 2055, "bond_Å": {"r²SCAN+rVV10": 1.016, "rev-vdW-DF2": 1.032, "PBEsol": 1.059}, "force_constant_eV_per_Å2": 28.0, "hydrogen_bond": "1.63 Å from H to O"}, {"assignment": "antisymmetric deformation of CH₃ on Si", "at": "C182 C186 C190", "modes": 6, "harmonic_per_cm": {"r²SCAN+rVV10": 1454, "rev-vdW-DF2": 1413, "PBEsol": 1392}, "range_per_cm": [1434, 1477], "harmonic_with_D_per_cm": 1049, "normal_intensity_km_per_mol": {"r²SCAN+rVV10": 6.2, "rev-vdW-DF2": 6.0, "PBEsol": 7.4}, "in_plane_intensity_km_per_mol": {"PBEsol": 7.9}}, {"assignment": "umbrella of CH₃ on Si", "at": "C182 C186 C190", "modes": 3, "harmonic_per_cm": {"r²SCAN+rVV10": 1255, "rev-vdW-DF2": 1230, "PBEsol": 1200}, "range_per_cm": [1250, 1262], "by_field_per_cm": {"normal": 1262, "in_plane": 1254}, "harmonic_with_D_per_cm": 1003, "normal_intensity_km_per_mol": {"r²SCAN+rVV10": 19, "rev-vdW-DF2": 12, "PBEsol": 17}, "in_plane_intensity_km_per_mol": {"PBEsol": 310}}, {"assignment": "bend of OH on three Al", "at": "O161 O165", "modes": 2, "harmonic_per_cm": {"r²SCAN+rVV10": 1223, "rev-vdW-DF2": 1226, "PBEsol": 1257}, "range_per_cm": [1222, 1236], "harmonic_with_D_per_cm": 900}, {"assignment": "bend of OH on three Al", "at": "O162", "modes": 1, "harmonic_per_cm": {"r²SCAN+rVV10": 1184, "rev-vdW-DF2": 1194, "PBEsol": 1215}, "harmonic_with_D_per_cm": 864, "normal_intensity_km_per_mol": {"r²SCAN+rVV10": 0.7, "rev-vdW-DF2": 0.1, "PBEsol": 1.1}}, {"assignment": "bend of OH on three Al", "at": "O165", "modes": 1, "harmonic_per_cm": {"r²SCAN+rVV10": 1112, "rev-vdW-DF2": 1090, "PBEsol": 1161}, "harmonic_with_D_per_cm": 801}, {"assignment": "bend of OH on three Al", "at": "O161 O162", "modes": 2, "harmonic_per_cm": {"r²SCAN+rVV10": 1076, "rev-vdW-DF2": 1076, "PBEsol": 1123}, "harmonic_with_D_per_cm": 774}, {"assignment": "Si–O stretch of O on Al and Si", "at": "O172", "share_percent": 67, "mixed_with": "Al–O stretch of O on Al and Si (17%)", "modes": 1, "harmonic_per_cm": {"r²SCAN+rVV10": 968, "rev-vdW-DF2": 932, "PBEsol": 925}, "bond_Å": {"r²SCAN+rVV10": 1.636, "rev-vdW-DF2": 1.655, "PBEsol": 1.654}, "force_constant_eV_per_Å2": 25.5}, {"assignment": "rock of CH₃ on Si", "at": "C182 C186 C190", "share_percent": 78, "modes": 3, "harmonic_per_cm": {"r²SCAN+rVV10": 853, "rev-vdW-DF2": 835, "PBEsol": 827}, "range_per_cm": [842, 859], "by_field_per_cm": {"normal": 848, "in_plane": 854}, "harmonic_with_D_per_cm": 732}, {"assignment": "rock of CH₃ on Si", "at": "C182 C186 C190", "share_percent": 57, "mixed_with": "antisymmetric Si–C stretch of CH₃ on Si (31%)", "modes": 2, "harmonic_per_cm": {"r²SCAN+rVV10": 753, "rev-vdW-DF2": 741, "PBEsol": 733}, "range_per_cm": [740, 757], "harmonic_with_D_per_cm": 616}, {"assignment": "antisymmetric Si–C stretch of CH₃ on Si", "at": "C182 C190", "share_percent": 53, "mixed_with": "rock of CH₃ on Si (43%)", "modes": 1, "harmonic_per_cm": {"r²SCAN+rVV10": 687, "rev-vdW-DF2": 671, "PBEsol": 668}, "normal_intensity_km_per_mol": {"r²SCAN+rVV10": 0.1, "rev-vdW-DF2": 0.4, "PBEsol": 0.2}, "bond_Å": {"r²SCAN+rVV10": 1.867, "rev-vdW-DF2": 1.879, "PBEsol": 1.872}, "force_constant_eV_per_Å2": 14.8}, {"assignment": "rock of CH₃ on Si", "at": "C182 C186 C190", "share_percent": 75, "mixed_with": "antisymmetric Si–C stretch of CH₃ on Si (23%)", "modes": 2, "harmonic_per_cm": {"r²SCAN+rVV10": 668, "rev-vdW-DF2": 659, "PBEsol": 649}, "range_per_cm": [662, 678], "harmonic_with_D_per_cm": 515, "normal_intensity_km_per_mol": {"r²SCAN+rVV10": 0.1, "rev-vdW-DF2": 0.2, "PBEsol": 0.1}}, {"assignment": "symmetric Si–C stretch of CH₃ on Si", "at": "C182 C186 C190", "share_percent": 70, "modes": 1, "harmonic_per_cm": {"r²SCAN+rVV10": 634, "rev-vdW-DF2": 615, "PBEsol": 619}, "normal_intensity_km_per_mol": {"r²SCAN+rVV10": 1.6, "rev-vdW-DF2": 0.4, "PBEsol": 0.7}, "bond_Å": {"r²SCAN+rVV10": 1.867, "rev-vdW-DF2": 1.878, "PBEsol": 1.872}, "force_constant_eV_per_Å2": 14.8}], "strongest_left_out_for_their_coupling": ["antisymmetric Al–O stretch of OH on three Al", "Al–O stretch of O on Al and Si", "skeletal bend at Al on six O", "Al–O stretch of OH on three Al", "symmetric Al–O stretch of OH on three Al", "skeletal bend at Si on three C and O"]}, "difference_spectrum": {"about": "r²SCAN+rVV10's harmonic spectrum of the moving groups alone, after the step less before, for a field along the normal, with Gaussian lines 20 cm⁻¹ wide at half height. These are its largest peaks above 1020 cm⁻¹ that come from the bands given, each as the km/mol of one line of the same height. A band that only shifts makes a loss beside a gain, though one of the two can be too low or too weak to be listed. Gases aren't included. Nor are any groups that were held, whose intensities can change by as much or more, as an adsorbate screens or turns them.", "peaks": [{"per_cm": 3855, "mostly": "O–H stretch of OH on Al"}, {"per_cm": 3089, "mostly": "antisymmetric C–H stretch of CH₃ on Si"}, {"per_cm": 3051, "gain": 4.5, "mostly": "antisymmetric C–H stretch of CH₃ on Si"}, {"per_cm": 2993, "mostly": "O–H stretch of hydrogen-bonded OH on three Al"}, {"per_cm": 2925, "mostly": "O–H stretch of hydrogen-bonded OH on three Al"}, {"per_cm": 2858, "mostly": "O–H stretch of hydrogen-bonded OH on three Al"}, {"per_cm": 2812, "mostly": "O–H stretch of hydrogen-bonded OH on three Al"}, {"per_cm": 1449, "gain": 5.1, "mostly": "antisymmetric deformation of CH₃ on Si"}, {"per_cm": 1262, "gain": 18, "mostly": "umbrella of CH₃ on Si"}, {"per_cm": 1106, "mostly": "bend of OH on three Al"}, {"per_cm": 1076, "mostly": "bend of OH on three Al"}], "held_groups": "By PBEsol's forces in fields of ±0.1 V/Å, and with each bond as a local mode, the held bonds' stretches' summed normal intensity goes from 421 to 340 km/mol for 6 O–H."}, "run_times": ["r²SCAN+rVV10 relaxation in VASP, after a rough warm-up in PBEsol, 2 runs (180 to 192 atoms): 1,296 to 1,597 s each on 32 vCPUs (AMD EPYC, Intel Xeon).", "r²SCAN+rVV10 force constants and dipole derivatives by finite differences in VASP, after a rough warm-up in PBEsol, 9 runs (180 to 192 atoms): 1,942 to 13,328 s each on 32 vCPUs (AMD EPYC, Intel Xeon).", "rev-vdW-DF2 relaxation in VASP, after a rough warm-up in PBEsol, 2 runs (180 to 192 atoms): 1,864 to 8,906 s each on 16 vCPUs (AMD EPYC).", "rev-vdW-DF2 force constants and dipole derivatives by finite differences in VASP, after a rough warm-up in PBEsol, 6 runs (180 to 192 atoms): 1,262 to 37,347 s each on 16 vCPUs (AMD EPYC).", "PBEsol relaxation in VASP, after a rough warm-up in PBEsol, 2 runs (180 to 192 atoms): 985 to 1,489 s each on 16 vCPUs (AMD EPYC).", "PBEsol force constants and dipole derivatives by finite differences in VASP, after a rough warm-up in PBEsol, 6 runs (180 to 192 atoms): 1,090 to 7,055 s each on 16 vCPUs (AMD EPYC, Intel Xeon).", "PBEsol Born charges by perturbation theory in VASP, after a rough warm-up in PBEsol, 2 runs (180 to 192 atoms): 6,948 to 7,222 s each on 16 vCPUs (AMD EPYC).", "PBEsol forces in two fields along the normal in VASP, after a rough warm-up in PBEsol, 2 runs (180 to 192 atoms): 637 to 665 s each on 16 vCPUs (AMD EPYC)."]}